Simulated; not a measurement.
{"material": "amorphous SiO₂/largely crystalline HfO₂ with an oxide layer of Tl, at 3.6×10¹⁴ cations/cm²", "family": "thinner and thicker dipole layers between amorphous silica and largely crystalline hafnia", "design": {"dopant": "Tl", "codopant": null, "share": 50, "cations": 4}, "added_cations_1e14_per_cm2": {"Tl": 3.63}, "method": "Learned potentials made this structure. NEP89 quenched the two films, and PET-MAD relaxed them, and then, with every mass set to 25 u, melted the middle of the stack at 5000 K, held it at 3200 K for 4.5 ps, cooled it to 1400 K in 9 ps and then to 100 K, and relaxed it. r²SCAN at 500 eV (PAW, Γ point, dipole correction) then relaxed it for up to 12 steps, towards 0.12 eV/Å. Atoms tagged 0 stayed where the potentials put them, and those tagged 2 moved as one body. The undoped stacks' and crystalline oxides' values were calculated beforehand in the DFT code, with the same PAW files. A threshold shift is the vacuum step of a blank, which is the same stack with a layer of HfO₂, less this stack's. The blank's layer has as many cations as this one. What HSE06 adds to the blank is taken from a blank with eight. No cell was tested for whether bonds still join the silica to the hafnia.", "check_against_measurements": "At this dose the method failed its check. With La, Al and Y, mean shifts from the blank were 0.165 V off, where predicting no shift gives 0.166, though the three came out in the measured order. From the stack with no layer, which wasn't the check's zero, they were 0.05 V off. The measured values were interpolated or scaled from other doses, and the other elements and quantities are unchecked at this one. No measured shift was compared for Tl.", "limits": "There is no silicon channel, gate metal or fixed charge, and the layer was put at the interface by hand. The potentials have no explicit long-range electrostatics. PET-MAD's energies favour large dipoles more than r²SCAN's do, so it probably exaggerates differences between layers. The slab's free faces can set its gap. The melt's height is fixed by an assumed volume for each oxide, which the added thickness mostly repeats.", "note": "This is one small glass. Its step scatters from glass to glass by 0.6 to 1.2 V, depending on the layer, so only the mean of many is a prediction. A state's shares are as the DFT code divides it among the atoms, and another division would give other shares.", "zero_of_the_shifts": "The blank only adds HfO₂ to HfO₂, which should shift nothing, yet its vacuum step lies 0.21 ± 0.05 V from that of the stack with no layer, for an unknown cause. So the zero of these shifts is unsure by about that much, and those from the blank were mostly more negative than the measured ones.", "threshold_shift_of_all_cells_V": {"mean": -0.675, "standard_error": 0.078, "cells": 127, "mean_from_the_stack_with_no_layer": -0.463}, "r2SCAN": {"vacuum_step_hafnia_less_silica_eV": -0.387, "slab_gap_eV": 3.498, "highest_filled_state_shares": {"Si": 0.02, "O": 0.57, "Hf": 0.02, "Tl": 0.39}, "lowest_empty_state_shares": {"Si": 0.01, "O": 0.35, "Hf": 0.11, "Tl": 0.53}, "threshold_shift_V": -2.02, "largest_force_left_eV_per_angstrom": 0.06, "dopants": {"Tl": {"effective_coordination_number": 3.73, "oxygen_bond_angstrom": 2.659, "share_of_its_oxygens_on_Si": 0.53, "share_of_its_oxygens_on_Hf": 0.59}}, "Si_O_Si_bridges": 45, "oxygens_on_one_Si": 6, "O_O_bonds": 0}, "structure_from_the_learned_potentials": {"cell_angstrom": [10.5, 10.5, 28.0], "elements": "Si O O O O O Si O O O O O Si Si O Si O O O Si O O O Si O Si Si Si O O Si Si O Si Si Si O O O Si Si O Si O O Si O O O O O Si O Si O O O O Si O Si O Si O O O O O O O O O O O O O O O Hf Hf O O O O O Hf Hf Hf Hf O O O O O O O Hf O Hf Hf O Hf O Hf Hf O O O O O Hf O O O O O O Hf O O O Hf O O Hf Hf O Hf O O Hf O Hf Hf O Hf O O O O O O Hf Hf O Tl Tl O Tl Tl", "tags": "110111110011111110000100100001110110001000001000001010101010001011100111111222121221212111212211212222212221112112122112121111122212212211122211111111", "positions_angstrom": [[9.134, 2.611, 11.566], [0.974, 6.23, 12.8], [5.498, 1.942, 7.965], [5.542, 7.623, 12.005], [8.4, 1.426, 12.407], [3.574, 7.706, 10.23], [2.484, 6.668, 9.621], [7.275, 1.46, 14.844], [8.62, 5.064, 6.865], [3.021, 6.167, 8.171], [3.311, 1.462, 12.632], [8.006, 3.474, 10.747], [4.903, 8.473, 10.772], [7.104, 1.948, 13.32], [3.548, 5.416, 15.406], [4.929, 4.697, 14.968], [5.953, 5.185, 11.204], [2.45, 4.68, 5.962], [6.457, 4.384, 8.194], [3.416, 8.642, 6.426], [3.221, 0.674, 7.605], [8.06, 5.816, 9.529], [1.993, 8.897, 7.222], [6.089, 3.212, 7.142], [6.052, 4.398, 16.122], [8.752, 9.887, 7.487], [2.376, 6.126, 6.656], [6.188, 8.374, 7.977], [5.011, 3.895, 6.139], [4.064, 1.628, 10.108], [2.148, 5.318, 12.244], [4.477, 1.036, 11.602], [9.232, 0.253, 6.187], [7.542, 5.021, 10.871], [8.552, 4.58, 13.45], [0.744, 7.982, 7.748], [3.233, 3.182, 7.957], [9.786, 8.64, 7.659], [1.102, 7.54, 9.288], [7.53, 5.58, 7.981], [8.826, 3.444, 6.766], [0.48, 1.343, 7.805], [0.002, 1.269, 6.245], [3.533, 9.895, 5.396], [2.086, 5.431, 10.57], [3.462, 3.5, 6.358], [7.404, 2.807, 6.295], [4.726, 8.61, 7.359], [8.807, 0.345, 8.806], [3.287, 2.171, 5.451], [5.715, 5.755, 13.91], [3.953, 1.818, 8.506], [2.322, 2.03, 14.977], [2.821, 0.724, 5.998], [2.193, 3.796, 12.836], [9.991, 2.781, 5.838], [5.856, 1.493, 12.344], [9.069, 2.975, 8.308], [5.231, 6.058, 12.39], [6.768, 6.92, 7.559], [9.789, 1.638, 8.865], [0.836, 6.633, 6.818], [3.057, 2.699, 13.698], [7.237, 9.408, 7.313], [4.535, 9.927, 11.361], [10.132, 1.964, 10.434], [9.734, 3.609, 12.734], [3.229, 7.18, 5.745], [1.272, 0.677, 5.484], [8.295, 5.667, 12.189], [4.499, 3.347, 14.128], [6.021, 8.563, 9.583], [1.16, 3.692, 16.866], [8.961, 5.341, 18.798], [6.234, 2.014, 18.158], [10.09, 5.347, 22.555], [2.032, 5.353, 22.594], [7.6, 3.605, 20.786], [2.418, 1.864, 17.108], [0.884, 0.098, 22.175], [9.01, 10.486, 16.876], [10.127, 3.597, 20.598], [2.034, 8.847, 22.595], [6.249, 8.802, 18.839], [4.834, 5.359, 22.536], [10.349, 0.128, 18.464], [3.465, 8.852, 21.06], [10.255, 3.593, 18.393], [2.472, 5.298, 17.154], [3.841, 7.418, 17.021], [4.836, 1.858, 22.538], [0.978, 8.839, 18.787], [10.126, 7.099, 20.598], [4.875, 7.104, 20.578], [3.697, 0.076, 16.97], [6.482, 10.362, 16.91], [8.718, 5.355, 21.082], [8.726, 5.324, 14.85], [8.717, 1.855, 21.082], [0.885, 7.1, 22.177], [7.603, 7.107, 20.787], [6.125, 0.107, 22.17], [4.834, 8.856, 22.534], [2.445, 8.894, 17.422], [0.886, 3.599, 22.177], [2.346, 0.099, 20.777], [4.874, 3.602, 20.582], [3.718, 8.959, 18.994], [6.553, 7.215, 16.795], [0.989, 1.856, 18.591], [6.127, 3.606, 22.17], [8.67, 3.479, 16.962], [8.963, 1.75, 18.86], [7.274, 5.357, 22.599], [3.762, 1.797, 18.934], [2.349, 3.602, 20.78], [10.09, 8.855, 22.554], [7.703, 8.81, 17.43], [6.315, 5.299, 18.502], [2.036, 1.848, 22.594], [7.252, 3.577, 13.402], [6.127, 7.107, 22.167], [3.736, 5.408, 18.845], [0.983, 5.331, 18.72], [5.182, 7.076, 18.452], [7.776, 5.405, 16.922], [1.324, 7.112, 16.876], [3.466, 1.852, 21.063], [7.277, 1.858, 22.604], [7.599, 0.108, 20.788], [5.085, 3.648, 18.453], [7.274, 8.858, 22.6], [3.465, 5.354, 21.062], [5.08, 0.127, 18.435], [2.346, 7.102, 20.775], [8.717, 8.858, 21.081], [8.979, 8.871, 18.976], [1.205, 0.018, 16.822], [3.649, 5.906, 12.462], [4.873, 0.105, 20.581], [10.094, 1.849, 22.551], [10.125, 0.095, 20.595], [10.412, 7.027, 18.491], [7.731, 1.594, 16.847], [9.037, 7.151, 16.972], [0.262, 0.59, 14.446], [10.422, 7.392, 14.753], [3.681, 3.488, 17.083], [9.971, 7.673, 11.499], [5.013, 8.36, 14.941]]}, "structure_after_r2SCAN": {"cell_angstrom": [10.5, 10.5, 28.0], "elements": "Si O O O O O Si O O O O O Si Si O Si O O O Si O O O Si O Si Si Si O O Si Si O Si Si Si O O O Si Si O Si O O Si O O O O O Si O Si O O O O Si O Si O Si O O O O O O O O O O O O O O O Hf Hf O O O O O Hf Hf Hf Hf O O O O O O O Hf O Hf Hf O Hf O Hf Hf O O O O O Hf O O O O O O Hf O O O Hf O O Hf Hf O Hf O O Hf O Hf Hf O Hf O O O O O O Hf Hf O Tl Tl O Tl Tl", "tags": "110111110011111110000100100001110110001000001000001010101010001011100111111222121221212111212211212222212221112112122112121111122212212211122211111111", "positions_angstrom": [[9.108, 2.56, 11.507], [0.94, 6.169, 12.731], [5.498, 1.942, 7.965], [5.515, 7.507, 11.946], [8.336, 1.346, 12.256], [3.547, 7.638, 10.214], [2.439, 6.632, 9.607], [7.177, 1.312, 14.658], [8.62, 5.064, 6.865], [3.021, 6.167, 8.171], [3.202, 1.318, 12.512], [8.008, 3.428, 10.662], [4.879, 8.39, 10.742], [7.037, 1.849, 13.169], [3.351, 5.271, 15.129], [4.754, 4.552, 14.79], [5.917, 5.097, 11.077], [2.45, 4.68, 5.962], [6.457, 4.384, 8.194], [3.416, 8.642, 6.426], [3.221, 0.674, 7.605], [8.077, 5.803, 9.512], [1.993, 8.897, 7.222], [6.089, 3.212, 7.142], [5.818, 4.229, 15.993], [8.752, 9.887, 7.487], [2.376, 6.126, 6.656], [6.188, 8.374, 7.977], [5.011, 3.895, 6.139], [4.028, 1.574, 10.077], [2.069, 5.226, 12.141], [4.41, 0.931, 11.536], [9.232, 0.253, 6.187], [7.515, 4.96, 10.804], [8.468, 4.48, 13.367], [0.744, 7.982, 7.748], [3.233, 3.182, 7.957], [9.786, 8.64, 7.659], [1.09, 7.547, 9.282], [7.53, 5.58, 7.981], [8.826, 3.444, 6.766], [0.48, 1.343, 7.805], [0.002, 1.269, 6.245], [3.533, 9.895, 5.396], [1.962, 5.369, 10.473], [3.462, 3.5, 6.358], [7.404, 2.807, 6.295], [4.726, 8.61, 7.359], [8.807, 0.345, 8.806], [3.287, 2.171, 5.451], [5.62, 5.59, 13.79], [3.953, 1.818, 8.506], [2.132, 1.909, 14.764], [2.821, 0.724, 5.998], [2.086, 3.68, 12.653], [9.991, 2.781, 5.838], [5.79, 1.419, 12.212], [9.069, 2.975, 8.308], [5.175, 5.935, 12.278], [6.768, 6.92, 7.559], [9.789, 1.638, 8.865], [0.836, 6.633, 6.818], [2.916, 2.576, 13.53], [7.237, 9.408, 7.313], [4.474, 9.829, 11.318], [10.165, 1.945, 10.419], [9.677, 3.53, 12.701], [3.229, 7.18, 5.745], [1.272, 0.677, 5.484], [8.233, 5.591, 12.137], [4.371, 3.191, 13.952], [6.013, 8.529, 9.577], [0.944, 3.542, 16.575], [8.778, 5.214, 18.512], [6.026, 1.874, 17.921], [9.895, 5.208, 22.244], [1.838, 5.214, 22.284], [7.406, 3.466, 20.476], [2.233, 1.713, 16.866], [0.69, -0.042, 21.864], [8.825, 10.329, 16.591], [9.932, 3.458, 20.287], [1.839, 8.707, 22.284], [6.063, 8.672, 18.556], [4.639, 5.22, 22.225], [10.164, -0.034, 18.168], [3.27, 8.713, 20.749], [10.069, 3.452, 18.1], [2.253, 5.127, 16.855], [3.671, 7.326, 16.676], [4.641, 1.719, 22.227], [0.809, 8.694, 18.488], [9.932, 6.96, 20.288], [4.681, 6.965, 20.267], [3.514, -0.07, 16.654], [6.286, 10.237, 16.638], [8.523, 5.216, 20.772], [8.615, 5.233, 14.752], [8.522, 1.716, 20.771], [0.69, 6.96, 21.866], [7.408, 6.968, 20.476], [5.931, -0.032, 21.859], [4.64, 8.717, 22.223], [2.263, 8.752, 17.112], [0.691, 3.459, 21.866], [2.152, -0.04, 20.466], [4.68, 3.463, 20.271], [3.53, 8.81, 18.679], [6.364, 7.078, 16.514], [0.78, 1.712, 18.31], [5.932, 3.467, 21.858], [8.469, 3.349, 16.713], [8.759, 1.586, 18.55], [7.08, 5.218, 22.288], [3.551, 1.642, 18.619], [2.154, 3.463, 20.469], [9.895, 8.716, 22.243], [7.505, 8.681, 17.158], [6.13, 5.201, 18.286], [1.842, 1.709, 22.283], [7.179, 3.474, 13.279], [5.932, 6.967, 21.856], [3.542, 5.29, 18.513], [0.79, 5.192, 18.422], [4.974, 6.96, 18.148], [7.595, 5.292, 16.722], [1.13, 6.971, 16.563], [3.271, 1.712, 20.752], [7.082, 1.719, 22.294], [7.404, -0.031, 20.477], [4.912, 3.548, 18.139], [7.08, 8.719, 22.289], [3.27, 5.215, 20.751], [4.881, -0.003, 18.14], [2.151, 6.963, 20.464], [8.522, 8.718, 20.77], [8.803, 8.742, 18.68], [1.013, -0.124, 16.53], [3.6, 5.762, 12.284], [4.679, -0.034, 20.27], [9.9, 1.71, 22.24], [9.93, -0.044, 20.284], [10.239, 6.902, 18.208], [7.562, 1.46, 16.663], [8.846, 7.042, 16.722], [0.129, 0.416, 14.196], [10.177, 7.345, 14.571], [3.464, 3.354, 16.808], [9.872, 7.619, 11.397], [4.875, 8.402, 14.723]]}, "run_times": ["melt and quench of 2 cells with the learned potential PET-MAD, 64 runs (150 atoms): 1,851 to 4,333 s each on 4 vCPUs (AMD EPYC, Intel Xeon).", "r²SCAN relaxation, 127 runs (150 atoms): 107 to 1,980 s each on 16 vCPUs (AMD EPYC, Intel Xeon).", "HSE06 single point, 4 runs (150 atoms): 478 to 861 s each on 16 vCPUs (AMD EPYC, Intel Xeon)."]}